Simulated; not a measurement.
{"formula": "NiPtTe2", "space_group": "P3m1", "property": "plasma frequency and Fermi velocity", "method": {"name": "r²SCAN+rVV10", "program": "The DFT code and BoltzTraP2 26.3.1", "known_error": "In our tests on 28 metals, its plasma frequencies missed the measured ones by 13% in the median and were mostly too high, most of all in the magnets Fe and FeSn, at 1.7 and 2.6 times the measured."}, "notes": ["BoltzTraP2 interpolated the bands from 641 irreducible k-points. The sums over the Fermi surface are at 300 K, without spin–orbit coupling. The plasma frequency is Drude's, unscreened. All electrons are taken to have one mean free path λ, which isn't calculated. Correlations that make electrons heavier are left out."], "structure": {"cell": {"a": 3.905, "c": 6.789}, "sites": [["Ni", "1a", 0, 0, 0], ["Pt", "1b", "1/3", "2/3", 0.1982], ["Te", "1a", 0, 0, 0.3915], ["Te", "1c", "2/3", "1/3", 0.8498]], "relaxed_in": "r²SCAN+rVV10", "starting_structure": "a calculated one from the Alexandria database"}, "values": {"plasma_frequency_eV": 4.78, "rms_fermi_velocity_1e5_m_per_s": 5.76, "resistivity_times_mean_free_path_1e-16_ohm_m2": 12.8, "lowest_plasma_frequency_eV": 3.28, "highest_plasma_frequency_eV": 5.37, "resistivity_times_mean_free_path_along_best_axis_1e-16_ohm_m2": 10.4, "resistivity_times_mean_free_path_along_worst_axis_1e-16_ohm_m2": 24.3}, "ground_state": {"method": "r²SCAN+rVV10", "program": "dft", "energy_above_hull_meV_per_atom": 119, "magnetic_order": "none"}, "notes_on_the_results": {"notes": ["The plasma frequency is 5.37 eV in the ab plane and 3.28 along c, with a root mean square of 4.78. On their own k-mesh, these sums have 0.59 states per eV and atom at the Fermi level.", "The resistivity times λ is 10.4 × 10⁻¹⁶ Ω m² in the ab plane and 24.3 along c, with a harmonic mean of 12.8.", "The remaining notes are on the crystal's structure and ground state.", "The crystal's relaxation began in space group Cm with 4 atoms in the primitive cell, and ended within 0.03 Å of the higher symmetry of space group P3m1."]}, "run_times": {"this_property": ["r²SCAN+rVV10 single point with band energies (4 atoms, 500 k-points, bands at 242 k-points): 39 s on 4 vCPUs (Intel Xeon).", "r²SCAN+rVV10 single point with band energies, 2 runs (4 atoms, 500 k-points): 12 s (bands at 320 k-points) and 17 s (bands at 641 k-points) on 16 vCPUs (Intel Xeon).", "BoltzTraP2, band interpolation and Boltzmann transport, 2 runs (4 atoms, 5 bands): 4 s (242 irreducible k-points) and 5 s (641 irreducible k-points) on 4 vCPUs (AMD EPYC).", "Together these used 11 vCPU-minutes."]}}